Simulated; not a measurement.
{"formula": "C8H15NO2", "space_group": "P-1", "property": "electric field gradients and quadrupole couplings", "method": {"name": "r²SCAN+rVV10", "program": "dft", "known_error": "In our tests on 74 crystals, 83 quadrupole couplings of various elements lay typically 10% from the measured ones, and within 25% four times in five, though small ones can be far off."}, "notes": ["The gradients are for atoms at rest. Vzz is the tensor's principal value of largest size. A coupling is the size of eQVzz/h, for the isotope's tabulated quadrupole moment Q (Stone, IAEA, INDC(NDS)-0833, 2021). A site's number counts its element's sites in the structure's order.", "Our tests had no ²H, and no ¹⁴N in a molecule. Where water or a CH₃, NH₃ or NH₄ group turns, a measured coupling is an average, and can be far smaller.", "The remaining notes are on the crystal's structure and ground state.", "In a crystal of molecules, the gap in r²SCAN+rVV10 was typically 35 to 45% narrower than by G₀W₀ in our tests."], "caution": "Some of these results are doubtful; see the notes after them.", "values": {"sites": {"C1": {"Vzz_1e21_V_per_m2": -0.4, "asymmetry": 0.28}, "C2": {"Vzz_1e21_V_per_m2": 3.22, "asymmetry": 0.18}, "C3": {"Vzz_1e21_V_per_m2": 0.77, "asymmetry": 0.79}, "C4": {"Vzz_1e21_V_per_m2": 3.95, "asymmetry": 0.31}, "C5": {"Vzz_1e21_V_per_m2": -0.42, "asymmetry": 0.83}, "C6": {"Vzz_1e21_V_per_m2": -0.42, "asymmetry": 0.72}, "C7": {"Vzz_1e21_V_per_m2": -0.97, "asymmetry": 0.98}, "C8": {"Vzz_1e21_V_per_m2": -0.91, "asymmetry": 0.43}, "H1": {"Vzz_1e21_V_per_m2": 2.43, "asymmetry": 0.06, "isotope": "2H", "quadrupole_coupling_size_MHz": 0.168, "highest_NQR_line_MHz": 0.128}, "H2": {"Vzz_1e21_V_per_m2": 2.3, "asymmetry": 0.02, "isotope": "2H", "quadrupole_coupling_size_MHz": 0.159, "highest_NQR_line_MHz": 0.12}, "H3": {"Vzz_1e21_V_per_m2": 2.76, "asymmetry": 0.03, "isotope": "2H", "quadrupole_coupling_size_MHz": 0.191, "highest_NQR_line_MHz": 0.145}, "H4": {"Vzz_1e21_V_per_m2": 2.69, "asymmetry": 0.02, "isotope": "2H", "quadrupole_coupling_size_MHz": 0.186, "highest_NQR_line_MHz": 0.14}, "H5": {"Vzz_1e21_V_per_m2": 2.69, "asymmetry": 0.04, "isotope": "2H", "quadrupole_coupling_size_MHz": 0.186, "highest_NQR_line_MHz": 0.141}, "H6": {"Vzz_1e21_V_per_m2": 2.71, "asymmetry": 0.02, "isotope": "2H", "quadrupole_coupling_size_MHz": 0.187, "highest_NQR_line_MHz": 0.141}, "H7": {"Vzz_1e21_V_per_m2": 2.63, "asymmetry": 0.06, "isotope": "2H", "quadrupole_coupling_size_MHz": 0.182, "highest_NQR_line_MHz": 0.139}, "H8": {"Vzz_1e21_V_per_m2": 2.68, "asymmetry": 0.03, "isotope": "2H", "quadrupole_coupling_size_MHz": 0.185, "highest_NQR_line_MHz": 0.14}, "H9": {"Vzz_1e21_V_per_m2": 2.71, "asymmetry": 0.05, "isotope": "2H", "quadrupole_coupling_size_MHz": 0.187, "highest_NQR_line_MHz": 0.143}, "H10": {"Vzz_1e21_V_per_m2": 2.75, "asymmetry": 0.03, "isotope": "2H", "quadrupole_coupling_size_MHz": 0.19, "highest_NQR_line_MHz": 0.144}, "H11": {"Vzz_1e21_V_per_m2": 2.75, "asymmetry": 0.02, "isotope": "2H", "quadrupole_coupling_size_MHz": 0.19, "highest_NQR_line_MHz": 0.144}, "H12": {"Vzz_1e21_V_per_m2": 2.42, "asymmetry": 0.06, "isotope": "2H", "quadrupole_coupling_size_MHz": 0.167, "highest_NQR_line_MHz": 0.128}, "H13": {"Vzz_1e21_V_per_m2": 2.76, "asymmetry": 0.02, "isotope": "2H", "quadrupole_coupling_size_MHz": 0.19, "highest_NQR_line_MHz": 0.144}, "H14": {"Vzz_1e21_V_per_m2": 2.73, "asymmetry": 0.04, "isotope": "2H", "quadrupole_coupling_size_MHz": 0.189, "highest_NQR_line_MHz": 0.143}, "H15": {"Vzz_1e21_V_per_m2": 2.6, "asymmetry": 0.01, "isotope": "2H", "quadrupole_coupling_size_MHz": 0.18, "highest_NQR_line_MHz": 0.136}, "O1": {"Vzz_1e21_V_per_m2": -13.0, "asymmetry": 0.4, "isotope": "17O", "quadrupole_coupling_size_MHz": 8.05, "highest_NQR_line_MHz": 2.34}, "O2": {"Vzz_1e21_V_per_m2": -12.3, "asymmetry": 0.6, "isotope": "17O", "quadrupole_coupling_size_MHz": 7.59, "highest_NQR_line_MHz": 2.15}, "N": {"Vzz_1e21_V_per_m2": 2.61, "asymmetry": 0.14, "Vzz_axis": "towards a neighbouring C", "isotope": "14N", "quadrupole_coupling_size_MHz": 1.29, "highest_NQR_line_MHz": 1.01}}}, "structure": {"cell": {"a": 5.037, "b": 6.209, "c": 13.033, "alpha": 99.02, "beta": 97.12, "gamma": 107.38}, "sites": [["C", "2i", 0.0802, 0.2591, 0.4243], ["C", "2i", 0.1358, 0.7399, 0.8124], ["C", "2i", 0.1731, 0.3378, 0.2431], ["C", "2i", 0.1945, 0.1516, 0.8885], ["C", "2i", 0.2103, 0.4363, 0.3606], ["C", "2i", 0.2389, 0.8604, 0.6096], ["C", "2i", 0.3277, 0.0549, 0.7076], ["C", "2i", 0.3085, 0.9924, 0.817], ["H", "2i", 0.0069, 0.7519, 0.9604], ["H", "2i", 0.0824, 0.5114, 0.9108], ["H", "2i", 0.1258, 0.3445, 0.5076], ["H", "2i", 0.1168, 0.5753, 0.3697], ["H", "2i", 0.2004, 0.1676, 0.6965], ["H", "2i", 0.1848, 0.127, 0.4192], ["H", "2i", 0.242, 0.6304, 0.7723], ["H", "2i", 0.2547, 0.1927, 0.2307], ["H", "2i", 0.2968, 0.4708, 0.2058], ["H", "2i", 0.3188, 0.9374, 0.5448], ["H", "2i", 0.344, 0.7319, 0.6191], ["H", "2i", 0.3516, 0.7584, 0.9642], ["H", "2i", 0.4359, 0.5184, 0.3933], ["H", "2i", 0.5481, 0.1568, 0.711], ["H", "2i", 0.522, 0.016, 0.8575], ["O", "2i", 0.0136, 0.2305, 0.8482], ["O", "2i", 0.2853, 0.1893, 0.9872], ["N", "2i", 0.1462, 0.6909, 0.9212]], "relaxed_in": "r²SCAN+rVV10", "starting_structure": "a measured one from the Crystallography Open Database"}, "ground_state": {"method": "r²SCAN+rVV10", "program": "dft", "energy_above_hull_meV_per_atom": 76, "magnetic_order": "none"}, "notes_on_the_results": {"notes": ["By Löwdin's projections, N's p orbital along the axis of Vzz holds 1.27 electrons, and the two across it 1.42 each on average. These counts move charge from anions to cations, so they compare only between sites with like neighbours, and to about 0.03 electron. In our tests an imbalance of under 0.2 electron followed the gradient poorly.", "Where the asymmetry is near 1, Vzz's sign and axis say little.", "The remaining notes are on the crystal's structure and ground state.", "Its volume ends 7% smaller than in the measured structure from which it began. The calculation leaves out thermal and zero-point expansion."]}, "run_times": {"this_property": ["r²SCAN+rVV10 single point with electric field gradients (52 atoms, 120 k-points): 26 s on 16 vCPUs (Intel Xeon).", "r²SCAN+rVV10 single point (52 atoms, 120 k-points): 68 s on 16 vCPUs (Intel Xeon).", "Together these used 25 vCPU-minutes."]}}